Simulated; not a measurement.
{"series": "Ions by the loss of OMe2 from Ti(OMe2)X4, in the gas", "what_changes": "the ligand X", "about": "These values are gathered from the members' own records, and the series may have further members that aren't given here. A pair of members is compared in the methods that have both. The methods disagree on it if two put it in opposite orders, each by more than any stated margin, and it's otherwise too close to tell if one is within that margin. Signs are counted likewise. A percentage is null where the mean size is within the margin. Agreement between methods doesn't show that they're right.", "quantities": [{"quantity": "the threshold at 0 K of dissociative ionisation, in eV", "methods_and_checks": ["A threshold is the least energy that an electron has to bring for the parts at rest, with no barrier or resonance calculated, and a negative one means that the step gives out energy. Single points in PySCF, in a triple-zeta basis with diffuse functions (quadruple zeta for CCSD(T)), on ωB97X-D3(BJ) structures, with a shared spin–orbit shift and, unless the value is vertical, zero-point energy. A member may never have been made. Each ion has the lowest form that any start reached. Other isomers weren't searched for, and may lie lower. The check that follows covers only the members that are marked as within it. On 16 measured thresholds of dissociative ionisation (of halomethanes, three hydrides and three carbonyls), ωB97M-V is off by a mean of 0.25 eV (2.1%), which passes the limit of 3% that was set beforehand, as do its trends."], "members": [{"member": "e⁻ + TiF4(OMe2) → TiF4⁺ + Me2O + 2 e⁻ (X = F)", "ωB97M-V": 15.02, "PBE0-D3(BJ)": 14.87, "r²SCAN-D4": 14.96, "B2GP-PLYP-D3(BJ)": 15.08}, {"member": "e⁻ + TiCl4(OMe2) → TiCl4⁺ + Me2O + 2 e⁻ (X = Cl)", "ωB97M-V": 11.73, "PBE0-D3(BJ)": 11.51, "r²SCAN-D4": 11.5, "B2GP-PLYP-D3(BJ)": 11.73}, {"member": "e⁻ + Ti(OMe)4(OMe2) → Ti(OMe)4⁺ + Me2O + 2 e⁻ (X = OMe, methoxo)", "ωB97M-V": 9.23, "PBE0-D3(BJ)": 8.98, "r²SCAN-D4": 8.93, "B2GP-PLYP-D3(BJ)": 9.21}], "agreement": {"margin": 0.05, "all methods": {"on_each_member's_sign": {"agree": 3, "disagree": 0}, "on_each_pair's_order": {"agree": 3, "disagree": 0}}, "PBE0-D3(BJ) against ωB97M-V": {"on_each_member's_sign": {"agree": 3, "disagree": 0}, "on_each_pair's_order": {"agree": 3, "disagree": 0}, "mean_difference": -0.207, "mean_absolute_difference_as_percent_of_the_mean_size": 1.7, "mean_absolute_difference_in_changes_between_members_as_percent_of_their_mean_size": 1.7}, "r²SCAN-D4 against ωB97M-V": {"on_each_member's_sign": {"agree": 3, "disagree": 0}, "on_each_pair's_order": {"agree": 3, "disagree": 0}, "mean_difference": -0.197, "mean_absolute_difference_as_percent_of_the_mean_size": 1.6, "mean_absolute_difference_in_changes_between_members_as_percent_of_their_mean_size": 4.1}, "B2GP-PLYP-D3(BJ) against ωB97M-V": {"on_each_member's_sign": {"agree": 3, "disagree": 0}, "on_each_pair's_order": {"agree": 3, "disagree": 0}, "mean_difference": 0.0133, "mean_absolute_difference_as_percent_of_the_mean_size": 0.2, "mean_absolute_difference_in_changes_between_members_as_percent_of_their_mean_size": 1.4}}}, {"quantity": "the threshold at 0 K of dissociative attachment, with the electron on what remains, in eV", "methods_and_checks": ["A threshold is the least energy that an electron has to bring for the parts at rest, with no barrier or resonance calculated, and a negative one means that the step gives out energy. Single points in PySCF, in a triple-zeta basis with diffuse functions (quadruple zeta for CCSD(T)), on ωB97X-D3(BJ) structures, with a shared spin–orbit shift and, unless the value is vertical, zero-point energy. A member may never have been made. Each ion has the lowest form that any start reached. Other isomers weren't searched for, and may lie lower. Thresholds of attachment aren't checked against measurements."], "members": [{"member": "e⁻ + TiF4(OMe2) → TiF4⁻ + Me2O (X = F)", "ωB97M-V": -1.12, "PBE0-D3(BJ)": -1.0, "r²SCAN-D4": -0.5, "B2GP-PLYP-D3(BJ)": -0.96}, {"member": "e⁻ + TiCl4(OMe2) → TiCl4⁻ + Me2O (X = Cl)", "ωB97M-V": -2.7, "PBE0-D3(BJ)": -2.47, "r²SCAN-D4": -2.06, "B2GP-PLYP-D3(BJ)": -2.2}, {"member": "e⁻ + Ti(OMe)4(OMe2) → Ti(OMe)4⁻ + Me2O (X = OMe, methoxo)", "ωB97M-V": -0.12, "PBE0-D3(BJ)": -0.03, "r²SCAN-D4": 0.33, "B2GP-PLYP-D3(BJ)": 0.24}], "agreement": {"margin": 0.05, "all methods": {"on_each_member's_sign": {"agree": 2, "disagree": 1}, "on_each_pair's_order": {"agree": 3, "disagree": 0}}, "PBE0-D3(BJ) against ωB97M-V": {"on_each_member's_sign": {"agree": 2, "disagree": 0, "too_close_to_tell": 1}, "on_each_pair's_order": {"agree": 3, "disagree": 0}, "mean_difference": 0.147, "mean_absolute_difference_as_percent_of_the_mean_size": 11.2, "mean_absolute_difference_in_changes_between_members_as_percent_of_their_mean_size": 5.4}, "r²SCAN-D4 against ωB97M-V": {"on_each_member's_sign": {"agree": 2, "disagree": 1}, "on_each_pair's_order": {"agree": 3, "disagree": 0}, "mean_difference": 0.57, "mean_absolute_difference_as_percent_of_the_mean_size": 43.4, "mean_absolute_difference_in_changes_between_members_as_percent_of_their_mean_size": 7.4}, "B2GP-PLYP-D3(BJ) against ωB97M-V": {"on_each_member's_sign": {"agree": 2, "disagree": 1}, "on_each_pair's_order": {"agree": 3, "disagree": 0}, "mean_difference": 0.34, "mean_absolute_difference_as_percent_of_the_mean_size": 25.9, "mean_absolute_difference_in_changes_between_members_as_percent_of_their_mean_size": 13.2}}}]}